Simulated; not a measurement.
{"formula": "Ni3SnSe2S2", "space_group": "C2", "property": "plasma frequency and Fermi velocity", "method": {"name": "r²SCAN", "program": "The DFT code and BoltzTraP2 26.3.1", "known_error": "In our tests on 28 metals, its plasma frequencies missed the measured ones by 13% in the median and were mostly too high, most of all in the magnets Fe and FeSn, at 1.7 and 2.6 times the measured."}, "notes": ["BoltzTraP2 interpolated the bands from 964 irreducible k-points. The sums over the Fermi surface are at 300 K, without spin–orbit coupling, averaged over magnetic domains. The plasma frequency is Drude's, unscreened. All electrons are taken to have one mean free path λ, which isn't calculated. Correlations that make electrons heavier are left out.", "These are the figures of the magnetic order that is given, and can change much with that order.", "The remaining notes are on the crystal's structure and ground state.", "Without a U, r²SCAN can turn an insulating sulfide or selenide with moments into a metal, as r²SCAN did GaV₄S₈ in our tests, though most such metals had no gap in HSE06 either.", "r²SCAN can give a metal moments that are too large, or that the real one lacks, and can choose the wrong order."], "caution": "The crystal's structure or ground state is in some doubt; see the notes after the results.", "structure": {"cell": {"a": 12.119, "b": 5.326, "c": 5.614, "beta": 119.75}, "sites": [["Ni", "2a", 0, 0, 0], ["Ni", "4c", 0.2335, 0.4208, 0.2124], ["Sn", "2b", 0, 0.4384, 0.5], ["Se", "4c", 0.1361, 0.7161, 0.3598], ["S", "4c", 0.1357, 0.1453, 0.881]], "relaxed_in": "r²SCAN", "starting_structure": "a calculated one from the Open Quantum Materials Database"}, "values": {"plasma_frequency_eV": 0.98, "rms_fermi_velocity_1e5_m_per_s": 1.46, "resistivity_times_mean_free_path_1e-16_ohm_m2": 82.6, "lowest_plasma_frequency_eV": 0.77, "highest_plasma_frequency_eV": 1.26, "resistivity_times_mean_free_path_along_best_axis_1e-16_ohm_m2": 57.9, "resistivity_times_mean_free_path_along_worst_axis_1e-16_ohm_m2": 114}, "ground_state": {"method": "r²SCAN", "program": "dft", "energy_above_hull_meV_per_atom": 109, "magnetic_order": "antiferromagnetic"}, "notes_on_the_results": {"notes": ["The plasma frequency is 1.26 eV at 7° from [10−1], 0.84 along b and 0.77 at 25° from the normal to the ab plane, with a root mean square of 0.98. On their own k-mesh, these sums have 0.34 states per eV and atom at the Fermi level.", "The resistivity times λ is 57.9 × 10⁻¹⁶ Ω m² at 13° from [10−1], 97.7 along b and 114 at 29° from the normal to the bc plane, with a harmonic mean of 82.6.", "The remaining notes are on the crystal's structure and ground state.", "In its magnetic order, a distortion strains the crystal by up to 0.6% and shifts atoms by up to 0.01 Å, which is averaged out in the structure that is given."]}, "run_times": {"this_property": ["r²SCAN single point with band energies, 6 runs (16 atoms, 300 k-points, spin-polarised): from 2.0 min (bands at 122 k-points) to 3.9 min (bands at 482 k-points) on 16 vCPUs (AMD EPYC), summing to 19 min.", "BoltzTraP2, band interpolation and Boltzmann transport, 3 runs (16 atoms, 12 bands): from 4 s (122 irreducible k-points) to 8 s (964 irreducible k-points) on 4 vCPUs (AMD EPYC), summing to 16 s.", "Together these used 5.1 vCPU-hours."]}}